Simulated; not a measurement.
{"formula": "Rb2In2Sb2O", "space_group": "C2/m", "property": "refractive index and optical absorption", "method": {"name": "r²SCAN+rVV10 by independent particles, moved to HSE06's gap, without excitons, local fields, phonons or spin–orbit coupling", "program": "dft", "known_error": "In our tests on 54 crystals with direct gaps over 1.2 eV, it missed the refractive index measured below the gap by 3% on average, while Abbe numbers were about a quarter too high, and absorption near the edge was often only half the measured."}, "notes": ["If p, d or f levels of Sb form a band edge, spin–orbit coupling mixes them, which can brighten a weak or forbidden transition, though not one that parity forbids, and can shrink the spread between polarisations.", "The onsets share the error of HSE06's gap. In our tests on 150 semiconductors to which it gave 1 to 4 eV, HSE06 missed the measured gap by 0.3 eV on average, and was up to about 1 eV too narrow in ionic ones.", "Coordinates of k are in the reciprocal axes of the conventional cell.", "The remaining notes are on the crystal's structure and ground state.", "The gap of an oxide of Zn, Cd, In or tetravalent Sn in r²SCAN+rVV10 is often half the real one.", "With spin–orbit coupling a gap in r²SCAN+rVV10 is usually too narrow, so it needn't be nearer the real one than the gap without."], "caution": "Some of these results are doubtful; see the notes after them.", "structure": {"cell": {"a": 13.444, "b": 4.54, "c": 8.191, "beta": 121.15}, "sites": [["Rb", "4i", 0.4557, 0, 0.7126], ["In", "4i", 0.1727, 0, 0.0678], ["Sb", "4i", 0.1909, 0, 0.7254], ["O", "2a", 0, 0, 0]], "relaxed_in": "r²SCAN+rVV10", "starting_structure": "a calculated one from the Alexandria database"}, "values": {"refractive_index_at_long_wavelengths": 2.86, "electronic_permittivity": 8.15, "refractive_index_at_589_nm": 3.62, "refractive_index_at_589_nm_by_polarisation": {"nearly perpendicular to the bc plane": 2.86, "at 10° from c": 3.46, "along b": 4.38}, "birefringence_at_long_wavelengths": 0.596, "birefringence_at_589_nm": 1.515, "abbe_number": null, "onset_of_direct_absorption_at_1_per_μm_eV": 1.48, "onset_above_band_gap_eV": 0.32, "onset_of_direct_absorption_at_10_per_μm_eV": 2.16, "direct_absorption_at_589_nm_per_μm": 7.3, "efficiency_of_an_ideal_solar_cell_0.5_μm_thick_by_direct_absorption_percent": 25.5}, "ground_state": {"method": "r²SCAN+rVV10", "program": "dft", "energy_above_hull_meV_per_atom": 26, "magnetic_order": "none"}, "notes_on_the_results": {"notes": ["Every transition is moved up by 0.26 eV, which makes the least direct gap 1.24 eV, as in HSE06. The band gap in HSE06 is 1.16 eV, and without phonons nothing is absorbed between the two.", "The transition across r²SCAN+rVV10's least direct gap, at a point near k = (1.11, 0, −0.19), is weak: its Kane energy 2|p|²/m is 0.17 eV, as a mean over polarisations. The first transition at that point whose mean Kane energy is 1 eV or more lies 0.87 eV higher.", "Some polarisation reaches 1 per μm at 1.28 eV, and at 1.91 eV all of them do, a spread of 0.64 eV. The first polarisation lies along b and the last along a, 90° apart.", "Up to 8 eV, the mean ε₂, smoothed by 0.1 eV, has peaks of 9.5 at 3.1 eV and 11 at 4.5 eV.", "Light of 589 nm lies above the direct gap, so the index there is the real part of a complex one, which we haven't tested and which can change fast with the wavelength. The mean index rises by 0.2524 from 656 to 486 nm, for an Abbe number of 10.4, which doesn't count, since the crystal absorbs at or near those wavelengths.", "Sunlight (AM1.5G) offers 42.0 mA/cm² above the band gap of 1.16 eV, of which a film 500 nm thick on a mirror, with no reflection at its front, absorbs 32.2 by direct transitions. With only the radiative loss of a perfect absorber with that gap, a film's efficiency would be 25.5%.", "Spin–orbit coupling, which is left out, narrows the least direct gap by 0.09 eV, and may move the onsets by as much."]}, "run_times": {"this_property": ["HSE06 single point with band energies (7 atoms, 72 k-points, bands at 6 k-points): 17 s on 16 vCPUs (Intel Xeon).", "r²SCAN+rVV10 single point with independent-particle optics (7 atoms, 189 k-points, 78 bands, k·p interpolation between the k-points): 1.7 min on 4 vCPUs (Intel Xeon).", "r²SCAN+rVV10 single point with independent-particle optics (7 atoms, 189 k-points, 1 k-point for the optics, 12 empty bands): 53 s on 4 vCPUs (Intel Xeon).", "Together these used 15 vCPU-minutes."]}}